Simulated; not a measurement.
{"material": "amorphous Ge₃₃Te₆₇", "family": "selector and phase-change alloys", "design": {"base": "Te", "second": "Ge", "second_percent": 33, "third": null, "third_percent": 0, "fourth": null, "fourth_percent": 0}, "nominal_atomic_percent": {"Ge": 33.0, "Te": 67.0}, "method": "One cell of this glass, which learned potentials quenched from the melt and DFT then relaxed. One cell's values scatter about the glass's. The melts were cooled under a load, which was chosen to bring six trial glasses near their measured densities. So fast a quench leaves more disorder than a real glass has, and the composition may really crystallise or unmix. VASP then calculated the cells in r²SCAN+rVV10 at one k-point, without spin. A cell counts as relaxed if no force is over 0.15 eV/Å. A learned potential proposes how the ions follow a strain or a field, and directions in which it slides are pinned. That can leave one cell's modulus a fifth too high. The moduli are Voigt's averages, an upper bound. Neighbours are counted within 0.4 Å of the sum of their covalent radii but not across four-membered rings, and their means are over the atoms. The mean bond length averages each kind of bond's median. The formation energy is from the elements' crystals and molecules, whose runs had their own cutoff and k-meshes, with no correction. The electrons' responses are plain r²SCAN's. The spectrum is of independent electrons on a finer mesh, with the empty bands raised by HSE06's shift. Tauc's line is fitted where α is 100,000 to 400,000 per cm. The index is at 1550 nm, from that spectrum alone. The index leaves out the defects' absorption, below the Tauc gap or under 0.25 eV in r²SCAN. A nearly gapless cell's index can be a fifth from the others'.", "check_against_measurements": {"summary": "Against measurements on chalcogenide films and glasses, this method's mean error, and its root-mean-square error in a change, were: density 3% low and 4% (32 cases, and 1 with no value); Young's modulus 14% low and 20% (32 cases); index 7% high and 11% (18 cases); dielectric constant κ 4% high and 24% (8 cases, and 2 with no value); Tauc gap 22% low and 29% (27 cases). Over amorphous materials of all sorts, they were 1% high and 2% for 50 bond lengths, and 1% high and 13% for 53 coordination numbers. Between like materials the Tauc gap did no better than predicting no change. There were too few cases to judge dielectric constant κ. No formation energy or thermal conductivity was compared.", "properties": {"density": {"bar": "met", "least_change_taken_as_resolved": "10%"}, "Young's modulus": {"bar": "missed, with an error in a change of 20%, against a bar of 13% and 44% for predicting no change", "least_change_taken_as_resolved": "22%"}, "refractive index": {"bar": "missed, with an error in a change of 11%, against a bar of 3.5% and 22% for predicting no change", "least_change_taken_as_resolved": "13%"}, "mean bond length": {"bar": "missed, with an error in a change of 2.7% among films, against a bar of 2% and 22% for predicting no change", "least_change_taken_as_resolved": "4%"}, "mean coordination number": {"bar": "missed, with an error in a change of 13% (15% among films), against a bar of 10% and 69% for predicting no change", "least_change_taken_as_resolved": "17%"}}, "failed": {"Tauc gap, between like materials": "an error in a change of 29%, against a bar of 9% and 24% for predicting no change"}}, "atoms_in_the_cell": {"Ge": 33, "Te": 67}, "density_g_per_cm3": 5.377, "youngs_modulus_gpa": 21.009, "mean_coordination": 2.72, "mean_bond_length_angstrom": 2.665, "formation_energy_ev_per_atom": 0.051, "bulk_modulus_gpa": 16.667, "shear_modulus_gpa": 8.143, "failures": [], "structure_from_the_learned_potential": {"cubic_cell_side_angstrom": 14.829, "positions_angstrom": {"Ge": [[6.365, 0.707, 12.274], [3.616, 10.211, 8.48], [3.557, 4.153, 12.723], [7.032, 2.189, 5.667], [1.192, 0.819, 7.214], [12.112, 2.061, 14.803], [13.085, 8.888, 8.648], [3.171, 6.725, 7.725], [4.105, 14.453, 0.482], [9.699, 14.736, 10.478], [11.803, 12.027, 10.422], [14.39, 12.008, 7.689], [5.051, 7.813, 12.833], [8.403, 12.657, 10.929], [6.025, 6.243, 4.964], [10.999, 5.42, 14.666], [11.41, 11.474, 1.301], [5.15, 10.053, 4.799], [2.488, 1.793, 12.593], [8.593, 8.66, 3.742], [8.818, 12.687, 3.303], [14.592, 4.705, 5.645], [8.85, 2.4, 1.419], [3.659, 3.609, 6.518], [11.007, 6.749, 9.988], [9.775, 5.265, 3.942], [8.247, 8.736, 11.35], [3.157, 12.423, 3.254], [11.149, 4.059, 7.297], [14.735, 4.699, 13.774], [11.765, 13.947, 1.291], [0.167, 3.12, 7.499], [7.615, 6.49, 0.864]], "Te": [[6.824, 14.321, 3.627], [9.834, 0.25, 7.886], [14.091, 10.728, 10.326], [3.17, 4.825, 4.143], [2.001, 6.512, 1.003], [14.094, 9.596, 6.409], [11.338, 3.533, 2.034], [5.759, 1.619, 14.659], [3.662, 1.018, 6.361], [4.772, 2.577, 2.914], [2.584, 14.031, 13.288], [13.108, 1.618, 4.677], [7.282, 11.436, 8.93], [6.727, 13.039, 12.843], [12.177, 14.466, 11.222], [2.864, 9.157, 0.786], [13.969, 0.446, 0.75], [8.838, 11.571, 0.982], [1.977, 8.427, 9.404], [4.528, 1.242, 10.5], [7.075, 0.514, 7.805], [12.269, 5.922, 5.798], [14.736, 14.281, 5.373], [8.601, 7.046, 5.822], [1.303, 2.88, 0.159], [12.41, 3.746, 12.787], [10.717, 14.447, 3.642], [2.871, 9.256, 12.832], [14.618, 11.765, 13.753], [13.591, 6.519, 9.621], [7.073, 9.134, 13.793], [5.376, 4.012, 10.777], [10.753, 12.049, 8.029], [6.187, 8.791, 2.759], [2.299, 12.194, 7.284], [4.836, 12.028, 1.143], [8.526, 1.979, 11.456], [8.554, 4.303, 14.224], [12.617, 9.986, 14.342], [4.906, 11.287, 10.463], [6.093, 4.404, 7.092], [2.696, 9.804, 4.16], [14.559, 9.941, 2.683], [12.854, 2.788, 8.871], [10.063, 11.117, 12.18], [0.257, 3.226, 3.57], [10.358, 7.292, 12.422], [2.233, 4.211, 8.721], [7.171, 4.688, 2.996], [4.877, 5.748, 14.492], [5.91, 7.04, 10.526], [2.792, 0.584, 2.544], [12.099, 10.624, 3.722], [0.267, 1.596, 11.145], [0.61, 12.325, 1.642], [5.232, 12.721, 5.245], [5.529, 8.905, 7.118], [1.271, 14.337, 9.496], [10.081, 0.418, 14.483], [10.485, 8.971, 8.611], [9.46, 4.868, 9.104], [10.117, 7.607, 1.854], [9.695, 2.829, 5.488], [8.983, 10.849, 5.148], [1.394, 6.771, 5.563], [1.46, 5.562, 11.852], [14.014, 6.596, 0.576]]}}, "structure_relaxed_by_dft": {"cubic_cell_side_angstrom": 15.008, "positions_angstrom": {"Ge": [[6.464, 0.616, 12.552], [3.734, 10.246, 8.649], [3.678, 4.167, 12.634], [7.18, 2.332, 5.697], [1.095, 0.882, 7.384], [12.355, 2.237, 0.144], [13.343, 8.984, 8.685], [3.149, 6.748, 7.911], [4.275, 14.699, 0.66], [9.676, 14.801, 10.425], [11.986, 12.051, 10.431], [14.513, 12.108, 7.845], [5.179, 7.629, 12.875], [8.327, 12.827, 11.025], [6.016, 6.332, 4.887], [11.152, 5.562, 14.871], [11.55, 11.739, 1.31], [4.976, 10.206, 4.963], [2.608, 1.834, 12.806], [8.617, 8.78, 3.914], [8.933, 12.817, 3.376], [14.771, 4.741, 5.795], [9.014, 2.587, 1.401], [3.627, 3.629, 6.527], [11.163, 6.841, 9.956], [9.84, 5.315, 4.182], [8.493, 8.727, 11.425], [3.105, 12.543, 3.277], [11.289, 4.125, 7.466], [0.023, 4.795, 13.8], [11.985, 14.205, 1.39], [0.069, 3.159, 7.671], [7.633, 6.515, 0.903]], "Te": [[6.991, 14.417, 3.85], [9.363, 14.669, 7.79], [14.271, 10.721, 10.526], [3.269, 4.718, 4.072], [1.669, 6.986, 1.587], [14.49, 9.708, 6.495], [11.502, 3.774, 2.1], [5.969, 1.639, 14.932], [3.627, 1.036, 6.668], [4.932, 2.575, 3.08], [2.618, 14.338, 13.722], [13.262, 1.558, 4.861], [7.035, 12.054, 8.929], [6.84, 13.129, 13.109], [12.069, 14.446, 11.448], [3.032, 9.334, 0.703], [14.229, 0.621, 0.938], [8.963, 11.73, 1.02], [1.976, 8.554, 9.542], [4.534, 1.01, 10.811], [6.883, 0.885, 7.948], [12.443, 5.97, 5.953], [14.873, 14.383, 5.587], [8.552, 7.083, 5.96], [1.272, 2.975, 0.102], [12.605, 3.883, 13.041], [10.83, 14.588, 3.724], [2.982, 9.107, 12.96], [14.276, 12.568, 13.686], [13.747, 6.562, 9.636], [7.237, 8.96, 13.845], [5.428, 3.864, 10.709], [11.682, 12.262, 7.88], [6.241, 9.135, 2.924], [2.679, 12.23, 7.349], [4.972, 12.249, 1.287], [8.584, 1.857, 11.575], [8.739, 4.47, 14.328], [12.752, 10.459, 14.343], [5.065, 11.075, 10.713], [6.07, 4.532, 7.014], [2.563, 9.919, 4.071], [14.838, 10.288, 2.233], [12.927, 2.801, 9.042], [10.011, 11.114, 12.053], [0.255, 3.156, 3.775], [10.72, 7.418, 12.439], [2.244, 4.23, 8.809], [7.311, 4.671, 3.068], [4.82, 5.608, 14.53], [5.857, 6.848, 10.495], [2.935, 0.587, 2.729], [12.46, 10.775, 3.616], [0.35, 1.552, 11.459], [0.813, 12.694, 1.336], [5.07, 12.885, 5.47], [5.513, 8.903, 7.161], [1.168, 14.582, 9.692], [10.355, 0.557, 14.736], [10.732, 9.01, 8.549], [9.558, 4.928, 9.224], [9.999, 7.734, 1.929], [9.882, 2.879, 5.653], [9.347, 10.934, 5.176], [1.479, 6.72, 5.656], [1.558, 5.585, 11.823], [14.342, 6.887, 0.206]]}}, "run_times": ["melt and quench on a learned NEP in LAMMPS, and an anneal on PET-MAD-S 1.6, 6 runs (100 atoms): 1,046 to 1,295 s each on 4 vCPUs (AMD EPYC).", "r²SCAN+rVV10 relaxation in VASP, 6 runs (100 atoms): 839 to 1,912 s each on 16 vCPUs (AMD EPYC, Intel Xeon).", "r²SCAN response to a field in VASP, with no result, 2 runs: 97 to 9,733 s each on 16 vCPUs (AMD EPYC).", "r²SCAN+rVV10 elastic constants in VASP, 6 runs (100 atoms): 921 to 1,418 s each on 16 vCPUs (AMD EPYC, Intel Xeon).", "HSE06 levels in VASP, 4 runs (100 atoms): 211 to 292 s each on 16 vCPUs (AMD EPYC, Intel Xeon).", "r²SCAN optical spectrum in VASP, 4 runs (100 atoms): 437 to 576 s each on 16 vCPUs (AMD EPYC, Intel Xeon).", "r²SCAN response to a field in VASP, 2 runs (100 atoms): 1,750 to 2,823 s each on 16 vCPUs (AMD EPYC, Intel Xeon).", "r²SCAN+rVV10 force constants in VASP, 2 runs (100 atoms): 495 to 605 s each on 16 vCPUs (AMD EPYC, Intel Xeon)."]}